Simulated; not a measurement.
{"formula": "Rb3KW2S8", "space_group": "P-3m1", "property": "spin–orbit splittings at the band edges", "method": {"name": "r²SCAN with spin–orbit coupling", "program": "dft", "known_error": "In our tests on 11 semiconductors with no atom heavier than tellurium, r²SCAN's split-off energies were typically 5% under the measured ones (in Carrier and Wei, arXiv:cond-mat/0403409), while its gaps are usually too narrow, and its spin splittings have had only one test against measurement (Sakano et al., arXiv:1205.3005)."}, "notes": ["The bands, and so the gap, were made self-consistent with spin–orbit coupling, with no atom moved.", "The crystal has an inversion, which with time reversal keeps every level twofold, so no band's spins are split.", "The remaining notes are on the crystal's structure and ground state.", "The gap in r²SCAN+rVV10 is typically 20 to 30% too narrow, by our tests."], "values": {"r²SCAN_gap_without_the_coupling_eV": 2.36, "r²SCAN_gap_with_the_coupling_eV": 2.35, "valence_top_at": "Γ", "conduction_bottom_at": "M", "valence_spin_splitting_meV": 0, "valence_spin_splitting_coefficient_α_eV_Å": 0, "conduction_spin_splitting_meV": 0, "conduction_spin_splitting_coefficient_α_eV_Å": 0}, "structure": {"cell": {"a": 7.316, "c": 9.564}, "sites": [["Rb", "1a", 0, 0, 0], ["Rb", "2d", "1/3", "2/3", 0.3614], ["K", "1b", 0, 0, 0.5], ["W", "2d", "1/3", "2/3", 0.7944], ["S", "2d", "1/3", "2/3", 0.0204], ["S", "6i", 0.171, 0.829, 0.7139]], "relaxed_in": "r²SCAN+rVV10", "starting_structure": "a calculated one from the Alexandria database"}, "ground_state": {"method": "r²SCAN+rVV10", "program": "dft", "energy_above_hull_meV_per_atom": 66, "magnetic_order": "none"}, "notes_on_the_results": {"notes": ["Without the coupling, neither edge is a threefold level that lies clear of the other bands, so no split-off energy is given."]}, "run_times": {"this_property": ["r²SCAN single point, 2 runs (14 atoms): 6 s (36 k-points) and 9 s (100 k-points) on 4 vCPUs (AMD EPYC).", "r²SCAN single point with band energies, 2 runs (14 atoms, 36 k-points): 10 s (bands at 12 k-points) and 14 s (bands at 25 k-points) on 4 vCPUs (Intel Xeon).", "r²SCAN+SOC single point with band energies (14 atoms, 36 k-points, with a search for the band edges over many further k-points): 11 s on 16 vCPUs (Intel Xeon).", "Together these used 5.5 vCPU-minutes."]}}